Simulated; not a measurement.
{"formula": "Sc3Co3Ga8", "space_group": "Immm", "property": "altermagnetism and spin splitting", "method": {"name": "r²SCAN", "program": "dft", "known_error": "Its classing of a given order agreed with a second analysis for all 137 antiferromagnets in our tests, so it is as sure as the calculated order and structure."}, "notes": ["These values belong to the calculated collinear order, which may well not be the real one, and another order would have others.", "The remaining notes are on the crystal's structure and ground state.", "r²SCAN puts the magnetic metals Cr, Fe and Co too low in energy beside many of their compounds, so one that has been made can seem unstable, most of all where that element is among its competing phases.", "r²SCAN can give a metal moments that are too large, or that the real one lacks, and can choose the wrong order."], "values": {"is_altermagnet": false, "largest_spin_moment_within_a_sphere_μB": 1.73}, "structure": {"cell": {"a": 4.043, "b": 9.232, "c": 11.733}, "sites": [["Sc", "2a", 0, 0, 0], ["Sc", "4i", 0, 0, 0.306], ["Co", "2d", 0.5, 0, 0.5], ["Co", "4h", 0, 0.1661, 0.5], ["Ga", "8l", 0, 0.2911, 0.1298], ["Ga", "8l", 0, 0.3655, 0.3505]], "relaxed_in": "r²SCAN", "starting_structure": "a calculated one from the Alexandria database"}, "ground_state": {"method": "r²SCAN", "program": "dft", "energy_above_hull_meV_per_atom": 42, "magnetic_order": "antiferromagnetic"}, "notes_on_the_results": {"notes": ["In the calculated order, spins are parallel out to 6.26 Å, and opposed in all of the Co2–Co2 pairs at 6.40 Å and in all of the Co1–Co2 pairs at 6.63 Å. An element's sites are numbered as they come in the structure. The real crystal's pattern can be another.", "It isn't an altermagnet, since a translation takes one spin's atoms to the other's, which makes the two spins' bands the same at every k-point. None of the orders that were searched is one."]}}